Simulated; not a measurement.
{"title": "On chlorinated monoclinic HfO₂(-111), with 9.2 Cl per nm², one Hf atom takes 1 H in exchange for the surface's halide", "sort": "ligand exchange", "process": "A model of a step in thermal atomic layer etching. Materials and reagents are varied systematically, so this pair needn't be a known or workable etch.", "surface": "chlorinated monoclinic HfO₂(-111), with 9.2 Cl per nm². The reacting atom is one of the top Hf atoms, chosen for its bonds to Cl. As prepared it has 4 O and 3 Cl as neighbours, of which no Cl is terminal. But the starting surface here is a rebuilt form that a search found, 0.76 eV below the prepared one in r²SCAN+rVV10, in which the Hf atom has already come out onto the surface, 3.2 Å from its site, and has 5 Cl and 1 O as neighbours. Some O and Cl have also changed sites.", "notation": "Each energy is that of its equation's right side less the left, so it's negative where energy is released. What isn't in square brackets is a gas.", "series": [{"series": "On chlorides, heavier halides and chlorinated surfaces, a metal atom takes 1 H in exchange for the surface's halide", "what_changes": "the surface", "here": "chlorinated monoclinic HfO₂(-111), with 9.2 Cl per nm²"}, {"series": "On surfaces of HfO₂ that end in a halide, a metal atom takes 1 H in exchange for the surface's halide", "what_changes": "the face or the site", "here": "chlorinated monoclinic HfO₂(-111), with 9.2 Cl per nm²"}, {"series": "On chlorinated monoclinic HfO₂(-111), with 9.2 Cl per nm², one Hf atom takes 1 of an anionic ligand in exchange for the surface's halide", "what_changes": "the ligand", "here": "H"}, {"series": "On chlorinated monoclinic HfO₂(-111), with 9.2 Cl per nm², one Hf atom takes one H after another", "what_changes": "their number", "here": 1}], "method": {"slab": "The slab was cut from the bulk crystal, with 3 trilayers, of which the lowest is held. Some of the top layer's O were each exchanged for two Cl, at places that were sought with the learned potential PET-MAD and ranked in r²SCAN+rVV10. Its back has the same ending, which is held too. For this record DFT relaxed all but the 42 held atoms of the slab's 120 (Hf₃₆O₆₀Cl₂₄), in a periodic cell of 11.87 by 12.09 Å at 114° (1.31 nm²) that is 30 Å high.", "dft": "Plane-wave PAW DFT in our DFT code, with a cutoff of 570 eV (around which the plane waves fade out), the Γ point alone, Gaussian smearing of 0.02 eV and a dipole correction. Each gas is one molecule in a box, at the same cutoff. Structures were converged on r²SCAN+rVV10's own forces, to 0.03 eV/Å unless a doubt says otherwise, by our optimiser, in which a learned potential only chooses the next point. Each energy is then a single point with a search for lower electronic states, magnetic ones included. The values in HSE06-D3(BJ), rev-vdW-DF2, RPBE and ωB97M-V are such single points on r²SCAN+rVV10's structures, and not those methods' own minima or saddles. RPBE has no dispersion term, so can put a state that dispersion binds, as it does a large adsorbed molecule, far too high.", "search": "Each changed surface was searched with the potential PET-MAD-S 1.6, learned from r²SCAN without spin, with D3(BJ) added, in 288 to 528 relaxations from random starts, short hot dynamics, ligands placed anew and hops of anions. Only forms in which every ligand is whole and bonded to the reacting atom, and no other metal atom has moved by over 1.6 Å, were counted. Those counts include a deeper search, from new starts and with more moves of anions, for the starting surface, the surface with 1 H on its Hf atom and 1 Cl fewer and the surface without its Hf atom and 4 Cl. The prepared surface stays the start unless DFT puts another form over 0.1 eV lower. The vacancy was also searched without the limit on moves, which gained 0.1 eV at most. More starts were then made from these states' forms and their relatives' (with other ligands, or more or fewer, on this slab or a like one), and most were first relaxed and ranked with a second learned potential. Such a start led DFT to the given form of [the starting surface] and [the surface with 1 H on its Hf atom and 1 Cl fewer]. This record's counts and times leave out that ranking, and the starts that weren't kept. Molecules' shapes and spins were searched with the learned potential OrbMol-v2. DFT relaxed the lowest one or few of each, and its own lowest is given. A lower form may exist."}, "known_errors": ["This sort missed our check against the temperatures at which chlorosilanes and TiCl₄ begin to etch fluoride powders, which tests only an order. Over 17 cases, the energy of an atom's whole removal from one flat face in r²SCAN+rVV10 put 28 of 38 like pairs (74%) in the measured order, where the mark was 75% and chance gives 50%. Those cases rest on seven slabs, and no other ligand or sort of surface was tested.", "A search with twice the effort and another seed led DFT to a form of one of the changed surfaces over 0.1 eV lower in 11 of 46 repeated cases (by up to 1.33 eV). Those repeats were made without any deeper search. On halides, slabs with 1.5 to 2.1 times the atoms changed 12 cases' energies by 0.076 eV on average (2.1% of their mean size), and by at most 0.22. VASP, on the same structures and where it found the same total moments, changed 26 cases' energies by 0.035 eV on average (1.3% of their mean size), and by at most 0.18. A finer k-mesh changed 24 cases' energies by 0.007 eV on average (0.2% of their mean size), and by at most 0.08.", "With two or more ligands on the atom, one search alone can miss a far lower form. ", "Molecules and crystals passed our check of the changes between like cases, against measured or tabulated enthalpies, which include the vibrations that these energies lack. r²SCAN+rVV10's mean errors, with their shares of the enthalpies' mean size, were 0.17 eV (5%) for 19 sublimations of halides, 0.10 eV (9%) for 13 gaseous dimers and adducts, 0.31 eV (33%) for 9 gas reactions that each exchange two to four F for Cl (half of it from InF₃ alone) and 0.33 eV (35%) for 4 reactions that form gaseous acetylacetonates. In the first two groups its values mostly lie above the enthalpies. On r²SCAN+rVV10's structures the four shares were 4, 8, 50 and 52% in HSE06-D3(BJ); 11, 10, 39 and 46% in rev-vdW-DF2; 43, 42, 41 and 53% in RPBE; 4, 5, 35 and 24% in ωB97M-V.", "Energies are electronic ones, extrapolated to no smearing, with no zero-point, thermal or entropy terms and no spin–orbit coupling. They hold for this slab and coverage, and the slab's size wasn't varied for this case.", "These are differences between minima. No barrier was calculated, nor any decomposition of the ligands, and each gas is the one written molecule, though some would condense or form larger ones."], "doubts": ["Its Cl are crowded, as close as about 3 Å, so taking one off also releases strain."], "values": [{"quantity": "energy to take up the last ligand from its acid", "definition": "[the starting surface] + H₂ → [the surface with 1 H on its Hf atom and 1 Cl fewer] + HCl", "eV": {"r²SCAN+rVV10": 0.95, "HSE06-D3(BJ)": 0.77, "rev-vdW-DF2": 1.13, "RPBE": 1.84, "ωB97M-V": 0.87}, "agreement": "The 4 methods with dispersion agree on the sign, and span 0.36 eV, or 38% of r²SCAN+rVV10's value. RPBE, without dispersion, has the same sign as r²SCAN+rVV10."}, {"quantity": "energy for the atom to leave with its ligands", "definition": "[the surface with 1 H on its Hf atom and 1 Cl fewer] → [the surface without its Hf atom and 4 Cl] + HfHCl₃", "eV": {"r²SCAN+rVV10": 3.37, "HSE06-D3(BJ)": 3.67, "rev-vdW-DF2": 2.68, "RPBE": 0.01, "ωB97M-V": 3.53}, "agreement": "The 4 methods with dispersion agree on the sign, and span 0.99 eV, or 29% of r²SCAN+rVV10's value."}, {"quantity": "energy for the atom to leave as its plain halide", "definition": "[the starting surface] → [the surface without its Hf atom and 4 Cl] + HfCl₄", "eV": {"r²SCAN+rVV10": 2.27, "HSE06-D3(BJ)": 2.53, "rev-vdW-DF2": 1.85, "RPBE": 0.02, "ωB97M-V": 2.51}, "agreement": "The 4 methods with dispersion agree on the sign, and span 0.68 eV, or 30% of r²SCAN+rVV10's value."}, {"quantity": "energy of the whole removal from this site", "definition": "[the starting surface] + H₂ → [the surface without its Hf atom and 4 Cl] + HfHCl₃ + HCl", "eV": {"r²SCAN+rVV10": 4.32, "HSE06-D3(BJ)": 4.44, "rev-vdW-DF2": 3.81, "RPBE": 1.85, "ωB97M-V": 4.4}, "agreement": "The 4 methods with dispersion agree on the sign, and span 0.63 eV, or 15% of r²SCAN+rVV10's value. RPBE, without dispersion, has the same sign as r²SCAN+rVV10."}], "notes": ["With 1 H, 1 H lies under the surface, and no way there was calculated. So that state's energy isn't that of binding on top.", "With 1 H, 2 of the surface's own O have changed site. That state's energy includes this, on which the methods can differ much.", "With 1 H, the Hf atom has sunk back towards the slab, which undoes part of the rebuilding.", "Around the vacancy, 1 of the surface's own O has changed site. That state's energy includes this, on which the methods can differ much."], "states": {"about": "All of these are r²SCAN+rVV10's, unless a key names another method. An atom's number is its place in the cell, and a bonded neighbour is any atom within about 1.3 times the sum of the covalent radii. A slab's gap and edges are those of the whole thin slab at its k-points, surface states and underside included, so they aren't the material's own. Where a molecule has no bound empty level, its LUMO is a state of its box. The dipole is the whole cell's, and is positive where its positive end is on top. Numbers differ from state to state. Positions are those of the reacting atom, its ligands and their bonded neighbours, or of the atoms around a vacancy, with the vacuum along +z.", "each": [{"state": "the starting surface", "formula": "Hf₃₆O₆₀Cl₂₄", "other_starts_relaxed_by_dft_lie_higher_by_eV": [0.72, 0.72, 0.75, 0.76], "bonded_neighbours_Å": {"Hf107": "O104 2.06, Cl109 2.29, Cl110 2.34, Cl120 2.50, Cl114 2.52, Cl116 2.86"}, "bonds_that_tie_it_to_the_surface_Å": {"Hf107": [2.06, 2.5, 2.52, 2.86]}, "bader_charges_e": {"Hf107": 2.5}, "gap_eV": {"r²SCAN+rVV10": 3.55, "HSE06-D3(BJ)": 4.51}, "band_edges_from_the_vacuum_eV": {"r²SCAN+rVV10": {"highest_filled": -7.9, "lowest_empty": -4.36}, "HSE06-D3(BJ)": {"highest_filled": -8.5, "lowest_empty": -4.0}}, "dipole_e_Å": -0.1, "positions_Å": "O104 6.71 9.08 15.71; Hf107 6.29 8.54 17.65; Cl109 7.94 8.76 19.23; Cl110 4.61 7.65 19.00; Cl114 7.03 6.25 16.92; Cl116 3.93 8.69 16.04; Cl120 5.54 10.93 17.63"}, {"state": "the surface with 1 H on its Hf atom and 1 Cl fewer", "formula": "Hf₃₆HO₆₀Cl₂₃", "other_starts_relaxed_by_dft_lie_higher_by_eV": [0.59, 0.6, 0.61, 0.72, 0.74], "bonded_neighbours_Å": {"Hf107": "O80 2.00, O104 2.04, O97 2.11, O84 2.15, H120 2.02, Cl113 2.52, Cl115 2.57"}, "bonds_that_tie_it_to_the_surface_Å": {"Hf107": [2.0, 2.04, 2.11, 2.15, 2.52, 2.57]}, "ligands'_bonds_to_metal_atoms_Å": ["H: H120–Hf88 1.99, H120–Hf101 1.98, H120–Hf107 2.02"], "rise_from_its_starting_place_Å": -2.61, "bader_charges_e": {"Hf107": 2.64, "H120": -0.59}, "gap_eV": {"r²SCAN+rVV10": 3.56, "HSE06-D3(BJ)": 4.55}, "band_edges_from_the_vacuum_eV": {"r²SCAN+rVV10": {"highest_filled": -7.82, "lowest_empty": -4.25}, "HSE06-D3(BJ)": {"highest_filled": -8.42, "lowest_empty": -3.87}}, "dipole_e_Å": -0.05, "positions_Å": "O80 6.15 6.48 13.58; O84 3.31 7.39 13.76; Hf88 2.14 9.06 14.43; O97 4.17 5.37 14.86; Hf101 5.19 10.63 14.89; O104 6.35 8.84 15.13; Hf107 5.03 7.29 15.04; Cl113 6.70 6.19 16.57; Cl115 3.06 7.24 16.70; H120 4.02 9.04 15.08"}, {"state": "H₂", "formula": "H₂", "bonded_neighbours_Å": {"H1": "H2 0.74"}, "bader_charges_e": {"H1": 0.0, "H2": 0.0}}, {"state": "HCl", "formula": "HCl", "bonded_neighbours_Å": {"H1": "Cl2 1.28"}, "bader_charges_e": {"H1": 0.29, "Cl2": -0.29}}, {"state": "the surface without its Hf atom and 4 Cl", "formula": "Hf₃₅O₆₀Cl₂₀", "other_starts_relaxed_by_dft_lie_higher_by_eV": [0.0, 0.34, 0.34, 0.5], "bonded_neighbours_Å": {"Cl115": "Hf94 2.48, Hf101 2.60", "O104": "Hf88 1.93, Hf101 1.98", "Hf101": "O104 1.98, O98 1.98, O77 2.00, O93 2.15, O87 2.29, Cl115 2.60", "Hf94": "O99 2.06, O85 2.11, O82 2.12, O93 2.16, O73 2.22, Cl115 2.48, Cl111 2.68", "Cl108": "Hf59 2.53, Hf89 2.55", "Cl109": "Hf95 2.54, Hf100 2.62", "Hf89": "O105 2.04, O80 2.05, O85 2.20, O83 2.25, O71 2.34, Cl114 2.38, Cl108 2.55", "Hf88": "O104 1.93, O84 2.08, O92 2.14, O79 2.20, O72 2.24, O87 2.26, Cl113 2.69"}, "gap_eV": {"r²SCAN+rVV10": 3.48, "HSE06-D3(BJ)": 4.45}, "dipole_e_Å": 0.34, "positions_Å": "Hf88 2.24 9.04 14.48; Hf89 7.80 5.41 14.71; Hf94 8.46 9.37 14.71; Hf101 5.12 10.62 14.81; O104 3.85 9.27 15.52; Cl108 5.81 6.82 13.96; Cl109 3.71 5.14 16.27; Cl115 6.57 9.03 16.29"}, {"state": "HfHCl₃", "formula": "HfHCl₃", "bonded_neighbours_Å": {"Hf1": "H2 1.81, Cl3 2.30, Cl4 2.30, Cl5 2.30"}, "bader_charges_e": {"Hf1": 2.32, "H2": -0.5, "Cl3": -0.61, "Cl4": -0.61, "Cl5": -0.61}, "homo_lumo_gap_eV": {"r²SCAN+rVV10": 5.34, "HSE06-D3(BJ)": 6.31}, "positions_Å": "Hf1 8.29 8.08 7.89; H2 7.83 9.45 6.81; Cl3 6.31 7.31 8.77; Cl4 9.69 8.99 9.47; Cl5 9.33 6.55 6.52"}, {"state": "HfCl₄", "formula": "HfCl₄", "bonded_neighbours_Å": {"Hf1": "Cl5 2.30, Cl4 2.30, Cl2 2.30, Cl3 2.30"}, "bader_charges_e": {"Hf1": 2.39, "Cl5": -0.6}}]}, "run_times": ["r²SCAN+rVV10 relaxation in our DFT code, with the learned potential PET-MAD choosing the steps, 23 runs (115 to 120 atoms): 49 to 221 s each on 16 vCPUs (AMD EPYC, AMD EPYC 9755, Intel Xeon).", "r²SCAN+rVV10 single point in our DFT code, with a search for lower electronic states, 23 runs (115 to 120 atoms): 109 to 352 s each on 16 vCPUs (AMD EPYC, AMD EPYC 9755, Intel Xeon).", "search for low forms with the learned potential PET-MAD and D3(BJ), 4 runs (115 to 120 atoms): 905 to 2,936 s each on 16 vCPUs (AMD EPYC, Intel Xeon).", "search for low forms with the learned potential PET-MAD and D3(BJ), 3 runs (115 to 120 atoms): 1,703 to 2,134 s each on 32 vCPUs (AMD EPYC, Intel Xeon).", "rev-vdW-DF2 single point in our DFT code, with a search for lower electronic states, 4 runs (115 to 120 atoms): 59 to 195 s each on 16 vCPUs (AMD EPYC, AMD EPYC 9755).", "RPBE single point in our DFT code, with a search for lower electronic states, 4 runs (115 to 120 atoms): 42 to 152 s each on 16 vCPUs (AMD EPYC, AMD EPYC 9755).", "HSE06-D3(BJ) single point in our DFT code, with a search for lower electronic states, 2 runs (120 atoms): 22 to 32 s each on one H100.", "ωB97M-V single point in our DFT code, with a search for lower electronic states, 2 runs (120 atoms): 71 to 77 s each on one H100.", "search for a molecule's low forms with the learned potential OrbMol-v2, 4 runs (2 to 5 atoms): 9 to 16 s each on 8 vCPUs (AMD EPYC, Intel Xeon).", "r²SCAN+rVV10 relaxation of a molecule in our DFT code, with the learned potential OrbMol-v2 choosing the steps, 4 runs (2 to 5 atoms): 10 to 23 s each on 16 vCPUs (AMD EPYC).", "r²SCAN+rVV10 single point of a molecule in our DFT code, with a search for lower electronic states, 4 runs (2 to 5 atoms): 37 to 176 s each on 8 vCPUs (AMD EPYC, Intel Xeon).", "rev-vdW-DF2 single point of a molecule in our DFT code, with a search for lower electronic states, 4 runs (2 to 5 atoms): 16 to 56 s each on 8 vCPUs (AMD EPYC).", "RPBE single point of a molecule in our DFT code, with a search for lower electronic states, 4 runs (2 to 5 atoms): 8 to 32 s each on 8 vCPUs (AMD EPYC).", "HSE06-D3(BJ) single point of a molecule in our DFT code, with a search for lower electronic states, 3 runs (2 to 5 atoms): 17 to 69 s each on 8 vCPUs (AMD EPYC).", "ωB97M-V single point of a molecule in our DFT code, with a search for lower electronic states, 3 runs (2 to 5 atoms): 60 to 152 s each on 8 vCPUs (AMD EPYC).", "HSE06-D3(BJ) single point in our DFT code, with a search for lower electronic states (115 atoms): 23 s on one H200.", "ωB97M-V single point in our DFT code, with a search for lower electronic states (115 atoms): 60 s on one H200.", "HSE06-D3(BJ) single point of a molecule in our DFT code, with a search for lower electronic states (5 atoms): 12 s on one H100.", "ωB97M-V single point of a molecule in our DFT code, with a search for lower electronic states (5 atoms): 16 s on one H200.", "HSE06-D3(BJ) single point in our DFT code, with a search for lower electronic states (115 atoms): 547 s on 16 vCPUs (AMD EPYC).", "ωB97M-V single point in our DFT code, with a search for lower electronic states (115 atoms): 2,744 s on 16 vCPUs (AMD EPYC)."]}